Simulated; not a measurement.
{"material": "Dy on 6H-SiC(0001)", "family": "contacts to silicon carbide", "design": {"semiconductor": "6H-SiC", "face": "(0001)", "contact": "Dy"}, "name": "Dy on 6H-SiC(0001)", "semiconductor": "6H-SiC", "semiconductor_face": "(0001)", "contact": "Dy", "contact_structure": "hcp", "contact_space_group": "P6_3/mmc", "spin": "none, so any magnetic order is left out", "terminating_element": null, "segregated_element": null, "method": "Periodic cells of alternating semiconductor and contact, each with two interfaces and its own orientation of the contact, which takes the strain. The learned potential PET-MAD chose each cell's endings and arrangement. Our DFT code then relaxed all but the semiconductor's middle in r²SCAN (PAW, 480 eV). A barrier joins r²SCAN's Fermi level to the bulk's HSE06 band edges through the electrostatic potential in that middle, with spin–orbit coupling in the valence edge. It is the named face's, and the interface energy is the mean of that face's and the opposite one's. The interface energy is against the bulk semiconductor and the strained contact, whose strain energy is the learned potential's, at the chemical potentials given, which are in the middle of any range that is left free, and against the pure element for any added atoms. That with no reservoir has each cell at the potentials that favour it least, of those that the two crystals allow. A relaxation has settled once its forces are under 0.12 eV/Å and the next step promises under 0.03 eV, or once they are under 0.35 eV/Å and two steps have gained under 0.03 eV.", "check_against_measurements": {"summary": "This method failed its comparison with measurements on such contacts. Against 8 published barriers of cleanly laid or reacted contacts on bare 6H-SiC, it was 0.39 eV off (root mean square), and 0.18 eV too high on average. Seven more, on oxygen-covered 3C-SiC, were 0.71 eV too low. Over all 15, the difference between two contacts was 0.51 eV off, which is worse than the 0.41 eV of predicting none, and had the right sign in only 12 of 23 pairs that differ by 0.2 eV or more. Most compounds, and interface energies, are unchecked. The calculated gaps are 0.11 to 0.14 eV under the measured ones in Hara's thesis (Kyoto University). So these values are this method's, and aren't known to be a real contact's.", "properties": {}}, "known_limit": "Where our DFT code holds a lanthanide's 4f shell in the core, it uses pslibrary's PAW files with an added f projector. That projector was set by agreement with VASP, so a repeat in VASP isn't wholly independent.", "notes": ["with one cell, the barrier is that of the arrangement found, and another search could give a different one", "on this polar face the barrier is rough, as the potential's slope in the semiconductor's middle is followed in a straight line to the face", "the 4f electrons of Dy are held in the core, as for a trivalent atom", "every interface is clean and at 0 K; the search lets the outer 3 to 4 Å of each crystal mix, which for a reactive metal can take up most or all of the contact, as that may be only 11 Å thick", "the search is short and can miss the lowest arrangement, and the barriers have no image lowering or band bending", "the k-mesh is shifted to leave out the zone's centre, so states at a band's very edge aren't sampled; a negative barrier means that the Fermi level lies in the band, and its size is rough", "VASP supplied the band edges' small steps from the k-mesh to the true extrema, and the spin–orbit shift", "the learned potential was given Y in place of Dy", "the search could add or remove outer atoms, so the element that meets the contact needn't be the one that usually ends this face"], "electron_barrier_eV": 0.64, "hole_barrier_eV": 2.27, "hse06_band_gap_eV": 2.91, "interface_energy_J_per_m2": 0.59, "interface_energy_with_no_reservoir_J_per_m2": 0.67, "values_are": "means over the cells", "cells_without_a_result": 0, "barrier_standard_error_eV": 0.27, "barrier_standard_error_is": "from the 0.27 eV by which such a contact's cells usually scatter", "chemical_potentials_against_the_elements_eV": {"Si": -0.36, "C": -0.36, "Dy": 0.0}, "cells": [{"contact_face": "(0001)", "contact_strains_percent": [-2.2, -2.2], "area_angstrom2": 32.8, "formula": "C36Dy15Si37", "electron_barrier_eV": 0.64, "hole_barrier_eV": 2.27, "interface_energy_J_per_m2": 0.59, "rough_electron_barrier_at_the_opposite_face_eV": 1.41, "k_mesh": [6, 6, 1], "largest_force_eV_per_angstrom": 0.033, "relaxation_settled": true, "thickest_mixed_layer_angstrom": 0.0, "contact_atoms": 15, "contact_atoms_over_3.6_angstrom_from_the_semiconductors": 8, "structure_from_the_learned_potential": {"lattice_angstrom": [[6.153, 0.0, 0.0], [-3.077, 5.329, 0.0], [2.089, -1.773, 37.103]], "species": ["Dy", "Dy", "Dy", "Dy", "Dy", "Dy", "C", "C", "C", "C", "Si", "Si", "Si", "Si", "C", "C", "C", "C", "Si", "Si", "Si", "Si", "C", "C", "C", "C", "Si", "Si", "Si", "Si", "C", "C", "C", "C", "Si", "Si", "Si", "Si", "C", "C", "C", "C", "Si", "Si", "Si", "Si", "C", "C", "C", "C", "Si", "Si", "Si", "Si", "C", "C", "C", "C", "Si", "Si", "Si", "Si", "C", "C", "C", "C", "Si", "Si", "Si", "Si", "C", "C", "C", "C", "Si", "Si", "Si", "Si", "Si", "Dy", "Dy", "Dy", "Dy", "Dy", "Dy", "Dy", "Dy", "Dy"], "cartesian_positions_angstrom": [[4.121, 0.043, -15.403], [1.0, 1.74, -15.391], [4.03, 3.592, -15.402], [-0.034, 3.577, -12.649], [3.054, 1.792, -12.488], [-0.019, 0.009, -12.197], [1.548, 0.889, -10.448], [3.074, 3.542, -10.447], [4.605, 0.895, -10.447], [-0.001, 3.552, -10.332], [1.518, 4.43, -9.777], [0.002, 1.797, -9.779], [-1.524, 4.428, -9.777], [3.077, 1.774, -9.73], [1.545, 4.445, -7.872], [-0.001, 1.766, -7.873], [-1.547, 4.444, -7.872], [3.075, 1.776, -7.852], [1.531, 2.667, -7.24], [-0.001, 5.322, -7.239], [-1.534, 2.667, -7.24], [-0.001, -0.001, -7.237], [-0.002, -0.0, -5.343], [4.615, 2.665, -5.346], [3.075, -0.001, -5.346], [1.536, 2.665, -5.346], [1.538, 4.441, -4.721], [3.076, 1.776, -4.723], [-1.54, 4.441, -4.721], [-0.001, 1.776, -4.721], [1.538, 4.441, -2.831], [3.077, 1.776, -2.831], [-1.538, 4.441, -2.831], [0.0, 1.776, -2.831], [0.0, 3.553, -2.204], [1.538, 0.888, -2.204], [3.077, 3.553, -2.204], [4.615, 0.888, -2.204], [0.0, 3.553, -0.317], [1.538, 0.888, -0.317], [3.077, 3.553, -0.317], [4.615, 0.888, -0.317], [0.0, 0.0, 0.314], [4.615, 2.664, 0.314], [3.077, 0.0, 0.314], [1.538, 2.664, 0.314], [0.0, 0.0, 2.206], [4.615, 2.664, 2.206], [3.077, 0.0, 2.206], [1.538, 2.664, 2.206], [0.0, 3.553, 2.831], [1.538, 0.888, 2.831], [3.077, 3.553, 2.831], [4.615, 0.888, 2.831], [0.0, 3.553, 4.728], [1.538, 0.89, 4.728], [3.077, 3.554, 4.716], [4.616, 0.89, 4.728], [1.543, 4.439, 5.341], [3.077, 1.783, 5.341], [-1.543, 4.439, 5.341], [0.0, 1.777, 5.351], [1.546, 4.437, 7.239], [-1.546, 4.437, 7.238], [3.077, 1.787, 7.238], [0.001, 1.777, 7.262], [-0.0, 5.33, 7.818], [1.542, 2.668, 7.874], [3.077, 5.326, 7.874], [4.613, 2.667, 7.873], [-0.002, 5.33, 9.678], [4.613, 2.666, 9.805], [1.539, 2.666, 9.808], [3.074, 5.328, 9.807], [3.077, 1.731, 10.388], [1.496, 4.465, 10.389], [-1.501, 4.464, 10.389], [-0.001, 1.776, 10.399], [0.012, 5.33, 12.691], [4.619, 2.674, 12.748], [1.552, 2.661, 12.746], [-3.075, 5.325, 12.75], [3.092, 0.01, 15.566], [3.084, 3.556, 15.981], [0.021, 1.781, 15.984], [2.079, 1.765, 18.812], [-0.995, 3.598, 18.774], [5.107, 0.017, 18.786]]}, "structure_relaxed_in_r2scan": {"lattice_angstrom": [[6.153, 0.0, 0.0], [-3.077, 5.329, 0.0], [2.093, -1.756, 36.9]], "species": ["Dy", "Dy", "Dy", "Dy", "Dy", "Dy", "C", "C", "C", "C", "Si", "Si", "Si", "Si", "C", "C", "C", "C", "Si", "Si", "Si", "Si", "C", "C", "C", "C", "Si", "Si", "Si", "Si", "C", "C", "C", "C", "Si", "Si", "Si", "Si", "C", "C", "C", "C", "Si", "Si", "Si", "Si", "C", "C", "C", "C", "Si", "Si", "Si", "Si", "C", "C", "C", "C", "Si", "Si", "Si", "Si", "C", "C", "C", "C", "Si", "Si", "Si", "Si", "C", "C", "C", "C", "Si", "Si", "Si", "Si", "Si", "Dy", "Dy", "Dy", "Dy", "Dy", "Dy", "Dy", "Dy", "Dy"], "cartesian_positions_angstrom": [[4.13, 0.034, -15.411], [0.996, 1.722, -15.345], [4.029, 3.592, -15.403], [-0.006, 3.562, -12.652], [3.079, 1.777, -12.484], [-0.003, -0.0, -12.144], [1.552, 0.895, -10.451], [3.073, 3.538, -10.45], [4.6, 0.899, -10.45], [-0.002, 3.554, -10.334], [1.514, 4.43, -9.777], [-0.001, 1.803, -9.778], [-1.518, 4.429, -9.777], [3.075, 1.778, -9.73], [1.544, 4.447, -7.872], [-0.001, 1.769, -7.872], [-1.548, 4.446, -7.872], [3.075, 1.778, -7.858], [1.532, 2.669, -7.243], [-0.002, 5.324, -7.243], [-1.534, 2.668, -7.243], [-0.001, 0.001, -7.238], [-0.001, 0.001, -5.341], [4.615, 2.665, -5.346], [3.076, -0.0, -5.346], [1.537, 2.666, -5.345], [1.538, 4.442, -4.721], [3.076, 1.777, -4.723], [-1.54, 4.442, -4.721], [-0.001, 1.776, -4.721], [1.538, 4.441, -2.831], [3.077, 1.776, -2.831], [-1.538, 4.441, -2.831], [0.0, 1.776, -2.831], [0.0, 3.553, -2.204], [1.538, 0.888, -2.204], [3.077, 3.553, -2.204], [4.615, 0.888, -2.204], [0.0, 3.553, -0.317], [1.538, 0.888, -0.317], [3.077, 3.553, -0.317], [4.615, 0.888, -0.317], [0.0, 0.0, 0.314], [4.615, 2.664, 0.314], [3.077, 0.0, 0.314], [1.538, 2.664, 0.314], [0.0, 0.0, 2.206], [4.615, 2.664, 2.206], [3.077, 0.0, 2.206], [1.538, 2.664, 2.206], [0.0, 3.553, 2.831], [1.538, 0.888, 2.831], [3.077, 3.553, 2.831], [4.615, 0.888, 2.831], [-0.0, 3.552, 4.726], [1.538, 0.889, 4.726], [3.076, 3.553, 4.716], [4.615, 0.889, 4.726], [1.542, 4.439, 5.344], [3.076, 1.781, 5.345], [-1.543, 4.439, 5.344], [-0.0, 1.777, 5.352], [1.544, 4.438, 7.238], [-1.544, 4.438, 7.238], [3.076, 1.784, 7.238], [-0.0, 1.777, 7.251], [-0.0, 5.33, 7.84], [1.538, 2.666, 7.877], [3.076, 5.329, 7.876], [4.615, 2.665, 7.877], [-0.002, 5.33, 9.7], [4.616, 2.665, 9.794], [1.536, 2.665, 9.795], [3.075, 5.33, 9.794], [3.077, 1.747, 10.413], [1.509, 4.458, 10.414], [-1.513, 4.457, 10.414], [-0.001, 1.776, 10.405], [0.011, 5.306, 12.707], [4.609, 2.661, 12.772], [1.556, 2.652, 12.765], [-3.075, 5.32, 12.772], [3.093, 0.014, 15.504], [3.075, 3.552, 16.07], [0.029, 1.773, 16.061], [2.091, 1.746, 18.761], [-0.967, 3.634, 18.688], [5.082, 0.033, 18.714]]}}], "notes_on_the_results": {"notes": ["the search could add or remove atoms at the chemical potentials given, as if from a reservoir, and the interface energy includes what that gained; had the two crystals been their only source, with pure elements left over, the same cells would give 0.67 J/m², or less if those elements reacted in turn"]}, "run_times": ["structure search with the learned potential PET-MAD (88 atoms): 629 s on 16 vCPUs (AMD EPYC).", "r²SCAN relaxation in our DFT code (88 atoms): 150 s on 16 vCPUs (Intel Xeon).", "r²SCAN single point in our DFT code (88 atoms): 253 s on 16 vCPUs (Intel Xeon)."]}